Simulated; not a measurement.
{"formula": "Mg2GeSe4", "space_group": "Pnma", "property": "the gap, split-off energies, and Rashba and valley splittings of an insulator", "method": {"name": "a study of the band edges with spin–orbit coupling, starting from the crystal as relaxed in r²SCAN", "program": "dft", "settings": {"functional": "r2SCAN"}, "run_in": "r²SCAN with spin–orbit coupling", "as_run": ["The DFT code calculated the crystal again in r²SCAN with spin–orbit coupling, self-consistently and with no atom moved."], "in_general": "The DFT code finds the band edges self-consistently with spin–orbit coupling, on the ground state's structure. A Rashba or other linear coefficient is half the slope at which the spins' branches part, from where time reversal joins them. In r²SCAN, split-off energies lie typically 5% under the measurements in Carrier and Wei (arXiv:cond-mat/0403409). One giant Rashba splitting matches Sakano's photoemission (arXiv:1205.3005). The gaps are too narrow. The DFT code gives the levels and spins. Our own scripts take their differences and slopes, and take the crystal field out of a split-off energy by Hopfield's model."}, "notes": ["The DFT code calculated the crystal again in r²SCAN with spin–orbit coupling, self-consistently and with no atom moved.", "The crystal has an inversion, which with time reversal keeps every level twofold, so no band's spins are split."], "values": {"band_gap_with_spin–orbit_coupling_in_r²SCAN_in_eV": 1.8, "split-off_energy_of_the_valence_edge_in_r²SCAN_in_eV": null, "spin_splitting_at_the_valence_edge_in_r²SCAN_in_meV": 0, "linear_coefficient_of_the_valence_edge's_spin_splitting_in_r²SCAN_in_eV_Å": 0, "share_of_Rashba's_pattern_in_the_valence_edge's_spins_in_r²SCAN_in_%": 0, "share_of_the_valence_edge's_spins_on_one_axis_in_r²SCAN_in_%": null, "overall_share_of_the_valence_edge's_spins_on_one_axis_in_r²SCAN_in_%": null, "split-off_energy_of_the_conduction_edge_in_r²SCAN_in_eV": null, "spin_splitting_at_the_conduction_edge_in_r²SCAN_in_meV": 0, "linear_coefficient_of_the_conduction_edge's_spin_splitting_in_r²SCAN_in_eV_Å": 0, "share_of_Rashba's_pattern_in_the_conduction_edge's_spins_in_r²SCAN_in_%": 0, "share_of_the_conduction_edge's_spins_on_one_axis_in_r²SCAN_in_%": null, "overall_share_of_the_conduction_edge's_spins_on_one_axis_in_r²SCAN_in_%": null, "valley_splitting_of_the_valence_edge_in_r²SCAN_in_meV": 0}, "structure": {"cell": {"a": 13.503, "b": 7.856, "c": 6.341}, "sites": [["Mg", "4a", 0, 0, 0], ["Mg", "4c", 0.2312, 0.25, 0.4968], ["Ge", "4c", 0.4116, 0.25, 0.9108], ["Se", "4c", 0.0709, 0.25, 0.748], ["Se", "4c", 0.4073, 0.25, 0.2787], ["Se", "8d", 0.168, 0.5157, 0.2458]], "relaxed_in": "r²SCAN", "starting_structure": "a calculated one from the Materials Project"}, "notes_on_the_results": {"notes": ["Band gap with the coupling: 1.80 eV, indirect, from Γ to a point near k = (0, 0, 0.33), against 1.87 eV without it. Here k is in the reciprocal axes of the conventional cell.", "Without the coupling, neither edge is a threefold level that lies clear of the other bands, so no split-off energy is given."]}, "run_times": {"this_calculation": ["r²SCAN+SOC single point with band energies (28 atoms, 18 k-points, with a search for the band edges over many further k-points): 31 s on 16 vCPUs (AMD EPYC)."]}}